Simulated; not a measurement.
{"formula": "NaLi2CeBr6", "space_group": "R3", "property": "band gap", "method": {"name": "HSE06, without phonons or spin–orbit coupling", "program": "dft", "known_error": "We have no test on such magnets, and in our tests on 44 magnetic insulators of 3d metals HSE06 missed the measured gap by 0.7 eV on average."}, "notes": ["Coordinates of k are in the reciprocal axes of the conventional cell.", "The remaining notes are on the crystal's structure and ground state.", "r²SCAN+U can choose the wrong magnetic order, or give one to a crystal that really has none."], "caution": "The crystal's structure or ground state is in some doubt; see the notes after the results.", "structure": {"cell": {"a": 7.148, "c": 19.485}, "sites": [["Na", "3a", 0, 0, 0], ["Li", "3a", 0, 0, 0.1994], ["Li", "3a", 0, 0, 0.7016], ["Ce", "3a", 0, 0, 0.5055], ["Br", "9b", 0.0335, 0.3417, 0.7703], ["Br", "9b", 0.0409, 0.7007, 0.2704]], "relaxed_in": "r²SCAN+U (U = 1 eV on Ce)", "starting_structure": "a calculated one from the Alexandria database"}, "values": {"band_gap_eV": 4.83, "gap_type": "direct", "valence_top_at": "zone-boundary point k = (0.5, 0, 0.5)", "conduction_bottom_at": "zone-boundary point k = (0.5, 0, 0.5)", "least_direct_gap_eV": 4.83, "sizes_of_the_largest_moments_within_atomic_spheres_μB": {"Ce": 0.99}}, "ground_state": {"method": "r²SCAN+U", "program": "dft", "energy_above_hull_meV_per_atom": 28, "band_gap_eV": 2.14, "magnetic_order": "ferromagnetic", "kind_of_order_is_decided_in_this_method": false}, "notes_on_the_results": {"notes": ["Both edges belong to the majority spin.", "The valence bands are as high at the zone-boundary point k = (0, 0.5, 1), to within 0.01 eV.", "The remaining notes are on the crystal's structure and ground state.", "The magnetic order is undecided, since the lowest states are too close to rank with confidence. The spins lie 7.1 Å or more apart and hardly couple, so they would be paramagnetic at all but the lowest temperatures."]}, "run_times": {"this_property": ["HSE06 single point with band energies (10 atoms, 3×3×3 k-mesh, bands at 4 k-points, spin-polarised): 2.7 min on 16 vCPUs (Intel Xeon)."]}}